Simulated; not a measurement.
{"material": "amorphous SiO₂/largely crystalline HfO₂ with an oxide layer of 75% Ba and 25% B", "family": "dipole layers between amorphous silica and largely crystalline hafnia", "design": {"dopant": "B", "codopant": "Ba", "share": 75}, "added_cations_1e14_per_cm2": {"B": 1.81, "Ba": 5.44}, "method": "Learned potentials made this structure. NEP89 quenched the two films, and PET-MAD relaxed them, and then, with every mass set to 25 u, melted the middle of the stack at 5000 K, held it at 3200 K for 4.5 ps, cooled it to 1400 K in 9 ps and then to 100 K, and relaxed it. r²SCAN at 500 eV (PAW, Γ point, dipole correction) then relaxed it for up to 12 steps, towards 0.12 eV/Å. Atoms tagged 0 stayed where the potentials put them, and those tagged 2 moved as one body. The undoped stacks' and crystalline oxides' values were calculated beforehand in the DFT code, with the same PAW files. A threshold shift is the vacuum step of a blank, which is the same stack with a layer of HfO₂, less this stack's.", "check_against_measurements": "This method missed its check: for six elements, differences between mean shifts were 0.32 V off, where 0.25 was allowed and predicting no change gives 0.44. That supports a large change's direction, and not its size. The other quantities are unchecked. No measured shift was compared for B. No measured shift was compared for Ba.", "limits": "There is no silicon channel, gate metal or fixed charge, and the layer was put at the interface by hand. The potentials have no explicit long-range electrostatics. PET-MAD's energies favour large dipoles more than r²SCAN's do, so it probably exaggerates differences between layers. The slab's free faces can set its gap. The melt's height is fixed by an assumed volume for each oxide, which the added thickness mostly repeats.", "note": "This is one small glass. Its step scatters from glass to glass by 0.6 to 1.2 V, depending on the layer, so only the mean of many is a prediction. A state's shares are as the DFT code divides it among the atoms, and another division would give other shares.", "zero_of_the_shifts": "The blank only adds HfO₂ to HfO₂, which should shift nothing, yet its vacuum step lies 0.26 ± 0.05 V from that of the stack with no layer, for an unknown cause. So the zero of these shifts is unsure by about that much, and those from the blank were mostly more negative than the measured ones.", "threshold_shift_of_all_cells_V": {"mean": -1.201, "standard_error": 0.093, "cells": 127, "mean_from_the_stack_with_no_layer": -0.94}, "r2SCAN": {"vacuum_step_hafnia_less_silica_eV": -0.842, "slab_gap_eV": 4.269, "highest_filled_state_shares": {"O": 0.94, "Si": 0.0, "Hf": 0.04, "B": 0.0, "Ba": 0.02}, "lowest_empty_state_shares": {"O": 0.56, "Si": 0.03, "Hf": 0.2, "B": 0.03, "Ba": 0.19}, "threshold_shift_V": -0.527, "largest_force_left_eV_per_angstrom": 0.396, "dopants": {"B": {"effective_coordination_number": 2.98, "oxygen_bond_angstrom": 1.383, "share_of_its_oxygens_on_Si": 0.0, "share_of_its_oxygens_on_Hf": 1.0}, "Ba": {"effective_coordination_number": 5.47, "oxygen_bond_angstrom": 2.714, "share_of_its_oxygens_on_Si": 0.38, "share_of_its_oxygens_on_Hf": 0.62}}, "Si_O_Si_bridges": 45, "oxygens_on_one_Si": 6, "O_O_bonds": 0}, "structure_from_the_learned_potentials": {"cell_angstrom": [10.5, 10.5, 29.0], "elements": "O O Si O O O O Si Si O O Si O O O Si O O Si Si Si O O Si O O O Si O O Si Si O O O O O Si Si O O O Si Si O O Si O O Si O O O O O O O O O Si O Si Si O O O O Si Si O O Si Hf O O O Hf Hf O O O Hf O Hf O Hf Hf O O Hf Hf O O O O Hf O O O O Hf Hf O Hf Hf O O O O O O O O O Hf Hf Hf Hf O O O O O Hf O O Hf O O O O Hf O O O Hf Hf O O O Hf O O O B Ba O O Ba O O Ba O Ba Ba O O B O O Ba", "tags": "10001011101011000110110111110011001110110101000100010101111001010000100011221212111121222222212221121212211211221112122212211111111212221122122111111111111111111", "positions_angstrom": [[7.25, 1.867, 10.09], [0.514, 7.755, 7.846], [7.578, 5.099, 5.884], [5.448, 2.96, 7.238], [0.142, 0.05, 10.887], [6.96, 9.418, 5.667], [7.915, 7.195, 10.66], [8.173, 2.904, 10.94], [2.619, 0.577, 9.228], [1.35, 4.02, 5.3], [9.631, 8.512, 11.993], [0.034, 3.964, 6.284], [1.318, 1.538, 9.199], [0.839, 9.839, 13.392], [3.249, 5.728, 5.53], [6.077, 6.374, 8.138], [7.47, 6.648, 5.31], [9.913, 6.051, 9.64], [10.361, 1.176, 9.791], [3.808, 7.034, 6.294], [4.204, 3.335, 11.321], [5.179, 4.597, 11.871], [5.039, 7.69, 5.465], [5.752, 8.518, 12.931], [1.342, 5.925, 12.098], [8.026, 9.796, 10.159], [4.866, 1.88, 11.791], [5.119, 6.072, 11.112], [6.71, 7.757, 7.571], [0.316, 5.029, 7.476], [6.926, 0.364, 9.59], [0.555, 9.338, 11.922], [4.504, 6.445, 7.668], [2.979, 3.756, 7.371], [5.521, 8.03, 14.438], [3.042, 0.249, 10.765], [7.977, 4.419, 10.358], [4.164, 3.02, 8.195], [8.782, 5.798, 10.79], [7.264, 9.028, 12.602], [4.05, 3.232, 5.047], [1.906, 6.23, 9.379], [5.555, 2.891, 5.632], [8.194, 8.648, 11.285], [9.461, 0.794, 8.478], [3.743, 1.508, 8.604], [9.966, 0.881, 6.949], [5.558, 10.339, 10.262], [0.534, 10.145, 6.636], [2.902, 4.169, 5.78], [2.411, 9.718, 8.375], [5.868, 6.104, 9.703], [6.595, 4.036, 5.12], [2.82, 3.477, 12.063], [0.008, 2.388, 6.672], [4.694, 9.705, 12.573], [5.763, 7.081, 12.185], [3.618, 6.636, 11.137], [1.59, 8.341, 11.125], [0.559, 6.25, 8.487], [9.084, 4.483, 5.718], [4.53, 0.324, 11.395], [1.488, 8.949, 7.29], [4.329, 3.638, 9.701], [8.576, 0.774, 6.138], [6.12, 1.372, 5.457], [6.996, 5.216, 7.42], [7.029, 0.372, 6.393], [2.002, 6.768, 10.926], [2.605, 8.134, 6.404], [6.599, 0.377, 8.017], [6.583, 7.89, 5.947], [7.186, 5.429, 18.03], [0.652, 6.047, 15.391], [6.62, 5.584, 23.945], [1.701, 0.336, 22.139], [4.33, 3.908, 19.848], [2.812, 9.083, 22.42], [9.145, 5.557, 12.334], [9.478, 3.834, 21.94], [8.187, 0.21, 18.309], [4.229, 7.343, 19.691], [3.169, 7.174, 15.933], [7.221, 2.13, 18.548], [4.178, 2.086, 23.909], [1.36, 6.957, 16.968], [0.226, 0.333, 23.526], [4.231, 0.337, 21.945], [9.427, 2.086, 23.9], [2.815, 2.086, 22.429], [8.062, 5.583, 22.417], [9.425, 5.589, 23.896], [6.622, 9.079, 23.945], [0.5, 0.784, 18.868], [1.369, 2.084, 23.953], [5.477, 0.33, 23.53], [4.229, 3.833, 21.945], [8.162, 8.984, 20.249], [0.169, 8.915, 19.958], [6.948, 3.832, 22.138], [6.891, 9.036, 18.521], [5.476, 7.331, 23.523], [5.49, 5.636, 19.371], [5.476, 3.832, 23.53], [8.064, 2.083, 22.422], [8.339, 5.642, 20.235], [4.39, 2.99, 15.833], [1.699, 3.834, 22.139], [5.328, 7.795, 17.852], [3.103, 0.404, 18.259], [9.476, 7.333, 21.934], [6.948, 0.332, 22.135], [3.104, 5.519, 20.287], [5.809, 3.713, 17.663], [4.387, 0.528, 19.847], [0.224, 3.834, 23.528], [3.117, 1.436, 16.5], [2.812, 5.586, 22.423], [1.368, 5.586, 23.947], [9.48, 0.338, 21.938], [7.293, 5.542, 16.091], [4.226, 7.331, 21.939], [6.621, 2.08, 23.949], [1.652, 9.536, 18.795], [8.426, 1.942, 20.223], [3.122, 2.164, 20.356], [9.456, 0.159, 19.877], [5.673, 2.231, 19.892], [8.298, 3.764, 18.173], [3.499, 3.36, 17.954], [0.746, 8.829, 17.034], [0.223, 7.333, 23.52], [3.009, 9.295, 20.34], [1.695, 7.334, 22.128], [4.178, 9.082, 23.895], [8.062, 9.083, 22.415], [4.597, 8.533, 16.096], [5.705, 0.597, 17.918], [6.946, 7.333, 22.128], [1.37, 9.081, 23.945], [9.42, 7.223, 19.748], [9.428, 9.084, 23.89], [4.177, 5.586, 23.9], [0.227, 6.242, 18.554], [6.487, 0.412, 16.727], [8.939, 6.894, 14.44], [2.691, 7.673, 18.472], [5.469, 9.194, 19.923], [0.402, 3.604, 12.685], [8.137, 2.764, 12.526], [3.797, 10.283, 15.704], [3.024, 5.699, 13.894], [9.746, 2.498, 10.494], [0.101, 3.71, 19.582], [6.749, 3.438, 14.559], [1.424, 1.774, 15.783], [6.634, 9.593, 16.382], [4.59, 3.445, 17.114], [8.046, 7.377, 18.198], [7.142, 1.504, 16.28], [10.167, 0.145, 15.482]]}, "structure_after_r2SCAN": {"cell_angstrom": [10.5, 10.5, 29.0], "elements": "O O Si O O O O Si Si O O Si O O O Si O O Si Si Si O O Si O O O Si O O Si Si O O O O O Si Si O O O Si Si O O Si O O Si O O O O O O O O O Si O Si Si O O O O Si Si O O Si Hf O O O Hf Hf O O O Hf O Hf O Hf Hf O O Hf Hf O O O O Hf O O O O Hf Hf O Hf Hf O O O O O O O O O Hf Hf Hf Hf O O O O O Hf O O Hf O O O O Hf O O O Hf Hf O O O Hf O O O B Ba O O Ba O O Ba O Ba Ba O O B O O Ba", "tags": "10001011101011000110110111110011001110110101000100010101111001010000100011221212111121222222212221121212211211221112122212211111111212221122122111111111111111111", "positions_angstrom": [[7.375, 1.76, 10.152], [0.514, 7.755, 7.846], [7.578, 5.099, 5.884], [5.448, 2.96, 7.238], [0.158, 0.174, 10.93], [6.96, 9.418, 5.667], [7.864, 7.092, 10.536], [8.275, 2.865, 10.928], [2.645, 0.565, 9.235], [1.35, 4.02, 5.3], [9.751, 8.391, 11.521], [0.034, 3.964, 6.284], [1.351, 1.528, 9.152], [0.584, 9.631, 13.368], [3.249, 5.728, 5.53], [6.077, 6.374, 8.138], [7.47, 6.648, 5.31], [9.909, 5.982, 9.62], [10.397, 1.222, 9.747], [3.808, 7.034, 6.294], [4.311, 3.375, 11.278], [5.286, 4.636, 11.841], [5.039, 7.69, 5.465], [5.979, 8.628, 12.875], [1.346, 6.106, 12.176], [8.07, 9.657, 9.837], [4.925, 1.906, 11.738], [5.165, 6.141, 11.149], [6.71, 7.757, 7.571], [0.316, 5.029, 7.476], [6.975, 0.316, 9.557], [0.559, 9.342, 11.799], [4.504, 6.445, 7.668], [2.979, 3.756, 7.371], [6.146, 8.467, 14.431], [3.09, 0.275, 10.772], [7.947, 4.363, 10.362], [4.164, 3.02, 8.195], [8.768, 5.742, 10.754], [7.403, 9.104, 12.273], [4.05, 3.232, 5.047], [1.887, 6.261, 9.419], [5.555, 2.891, 5.632], [8.253, 8.57, 10.993], [9.461, 0.794, 8.478], [3.743, 1.508, 8.604], [9.966, 0.881, 6.949], [5.607, 10.329, 10.244], [0.534, 10.145, 6.636], [2.902, 4.169, 5.78], [2.411, 9.718, 8.375], [5.833, 6.148, 9.704], [6.595, 4.036, 5.12], [2.921, 3.581, 11.978], [0.008, 2.388, 6.672], [4.805, 9.72, 12.544], [5.78, 7.102, 12.311], [3.655, 6.654, 11.162], [1.726, 8.455, 11.067], [0.559, 6.25, 8.487], [9.084, 4.483, 5.718], [4.595, 0.341, 11.38], [1.488, 8.949, 7.29], [4.418, 3.659, 9.664], [8.576, 0.774, 6.138], [6.12, 1.372, 5.457], [6.996, 5.216, 7.42], [7.029, 0.372, 6.393], [2.049, 6.846, 10.95], [2.605, 8.134, 6.404], [6.599, 0.377, 8.017], [6.583, 7.89, 5.947], [7.755, 6.485, 17.596], [1.177, 6.547, 15.399], [7.278, 6.596, 23.4], [2.359, 1.348, 21.594], [4.95, 4.894, 19.29], [3.47, 10.095, 21.876], [9.105, 5.577, 12.317], [10.136, 4.846, 21.396], [8.724, 1.157, 17.784], [4.943, 8.259, 19.222], [3.709, 7.684, 15.448], [7.757, 3.127, 18.024], [4.836, 3.098, 23.365], [2.027, 7.728, 16.635], [0.884, 1.344, 22.982], [4.889, 1.348, 21.4], [10.085, 3.097, 23.356], [3.473, 3.097, 21.885], [8.72, 6.595, 21.872], [10.083, 6.6, 23.352], [7.28, 10.091, 23.401], [0.998, 1.662, 18.122], [2.027, 3.096, 23.408], [6.135, 1.342, 22.985], [4.887, 4.845, 21.401], [8.804, 9.964, 19.711], [0.827, 9.956, 19.491], [7.606, 4.843, 21.594], [7.568, 9.907, 17.973], [6.133, 8.342, 22.979], [6.184, 6.559, 19.087], [6.134, 4.844, 22.986], [8.722, 3.094, 21.878], [8.998, 6.669, 19.693], [4.819, 3.778, 15.444], [2.356, 4.846, 21.595], [6.193, 8.398, 17.421], [3.587, 1.469, 17.714], [10.134, 8.344, 21.389], [7.606, 1.344, 21.591], [3.745, 6.584, 19.736], [6.208, 4.654, 17.258], [4.962, 1.525, 19.277], [0.881, 4.845, 22.984], [3.631, 2.09, 15.813], [3.47, 6.597, 21.879], [2.026, 6.598, 23.402], [10.138, 1.349, 21.394], [7.857, 6.404, 15.687], [4.884, 8.343, 21.395], [7.279, 3.092, 23.405], [2.256, 10.488, 18.243], [9.057, 2.922, 19.666], [3.728, 3.156, 19.799], [10.042, 1.145, 19.322], [6.273, 3.196, 19.432], [8.81, 4.755, 17.695], [3.872, 4.672, 17.456], [1.318, 9.581, 16.614], [0.881, 8.345, 22.976], [3.617, 10.284, 19.782], [2.353, 8.346, 21.584], [4.836, 10.093, 23.351], [8.72, 10.094, 21.871], [5.01, 9.105, 15.883], [6.143, 1.698, 17.391], [7.604, 8.345, 21.583], [2.028, 10.092, 23.401], [10.135, 8.221, 19.268], [10.085, 10.096, 23.346], [4.835, 6.598, 23.356], [1.09, 7.212, 18.36], [6.959, 1.388, 16.273], [9.655, 7.433, 14.123], [3.633, 8.834, 17.72], [6.08, 10.151, 19.283], [0.562, 3.663, 12.565], [8.358, 2.738, 12.504], [4.246, 10.846, 15.254], [3.182, 5.72, 13.945], [9.831, 2.594, 10.376], [0.712, 4.674, 18.998], [7.189, 4.419, 14.09], [1.945, 2.438, 15.009], [7.091, 10.547, 16.004], [4.973, 4.403, 16.687], [8.852, 8.35, 17.63], [7.69, 2.443, 15.818], [10.401, 0.846, 15.334]]}, "run_times": ["melt and quench of 2 cells with the learned potential PET-MAD, 64 runs (161 atoms): 2,412 to 5,776 s each on 4 vCPUs (AMD EPYC, Intel Xeon).", "r²SCAN relaxation, 127 runs (161 atoms): 145 to 1,361 s each on 16 vCPUs (AMD EPYC, Intel Xeon).", "HSE06 single point, 4 runs (161 atoms): 415 to 1,049 s each on 16 vCPUs (AMD EPYC, Intel Xeon)."]}